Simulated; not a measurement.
{"formula": "TlTmSe2", "space_group": "R-3m", "property": "surface energy and band edges", "of": {"face": "(1 0 -1 7)", "termination": "half a plane of Tl, with Se at 0.87 Å beneath it as cut"}, "method": {"name": "r²SCAN+rVV10 on a slab", "program": "our DFT code", "known_error": "In our r²SCAN tests on ten faces, ionisation energies were 0.8 eV too low on average and up to 1.7 (MgO and ZnO), and seven faces' affinities 0.4 eV off on average and up to 1.2; the surface energy is untested."}, "notes": ["The cut leaves half of one plane on each side, and a face that ends in a whole plane can have very different values.", "The cut breaks 10.9 Tl–Se (3.28 Å) and 4.4 Tm–Se (2.82 Å) bonds per nm², for the two new faces together.", "The band edges leave out the 4f levels of Tm, which may really lie in the gap and set the ionisation energy or the affinity.", "The slab is bare and stoichiometric. A learned potential (PET-OMat) chose its cut and starting positions, from which r²SCAN+rVV10 relaxed it, with its middle held. A reconstruction may have been missed.", "The remaining notes are on the crystal's structure and ground state.", "Tm is calculated as trivalent, with its 4f electrons held in the core, so their moment and levels are left out. Its PAW file is pslibrary's, regenerated with an added f projector that was set by agreement with VASP.", "Tm's empty 4f level may really lie below the conduction band, and narrow the gap.", "The gap in r²SCAN+rVV10 is typically 20 to 30% too narrow, by our tests.", "With spin–orbit coupling a gap in r²SCAN+rVV10 is usually too narrow, so it needn't be nearer the real one than the gap without.", "The ground state's values with spin–orbit coupling are our DFT code's without it, plus the changes that VASP finds in r²SCAN, since our DFT code can't add it with our PAW files that hold 4f electrons in the core."], "caution": "The crystal's structure or ground state is in some doubt; see the notes after the results.", "values": {"surface_energy_J_per_m2": 0.51, "ionisation_energy_eV": 4.13, "electron_affinity_eV": 2.8, "gap_at_face_eV": 1.33, "tensile_surface_stress_averaged_over_directions_N_per_m": 0.2, "outer_atoms_move_out_from_slab_middle_A": {"Tl": -0.22}}, "structure": {"cell": {"a": 4.073, "c": 23.109}, "sites": [["Tl", "3a", 0, 0, 0], ["Tm", "3b", 0, 0, 0.5], ["Se", "6c", 0, 0, 0.2342]], "relaxed_in": "r²SCAN+rVV10", "starting_structure": "a calculated one from the Materials Project", "slab": {"atoms": 80, "thickness_A": 24.1, "surface_cell": {"a": 8.15, "b": 11.46, "gamma": 100.2}}}, "ground_state": {"method": "r²SCAN+rVV10", "program": "our DFT code", "energy_above_hull_meV_per_atom": 0, "magnetic_order_without_4f_moments": "none"}, "notes_on_the_results": {"notes": ["A calculation of the band edges in HSE06 failed.", "The values leave out spin–orbit coupling, which takes the crystal's gap from 1.33 to 1.19 eV, and can move both band edges.", "The remaining notes are on the crystal's structure and ground state.", "The ground state's band edges weren't searched for again with spin–orbit coupling, so its gap with that may be too wide."]}, "run_times": {"this_property": ["The learned potential PET-OMat, first guess at the structure, which DFT may not use (4 atoms): 12 s on 4 vCPUs (AMD EPYC).", "The learned potential PET-OMat, screening and relaxations of candidate slabs, 3 runs (at most 128 atoms): from 23 s (1 face) to 2.0 min (13 faces) on 16 vCPUs (AMD EPYC), summing to 3.3 min.", "Our DFT code, r²SCAN+rVV10 relaxation in a fixed cell, 6 runs (cell with vacuum): from 18 s (24 atoms, 12 k-points, 4 steps) to 98 s (80 atoms, 4 k-points, 6 steps) on 16 vCPUs (Intel Xeon), summing to 4.4 min.", "Our DFT code, r²SCAN+rVV10 single point, 7 runs: from 11 s (4 atoms, 120 k-points) to 43 s (20 atoms, 15 k-points, cell with vacuum) on 4 vCPUs (Intel Xeon), summing to 2.9 min.", "Our DFT code, r²SCAN+rVV10 single point, 5 runs (cell with vacuum): from 11 s (28 atoms, 15 k-points) to 2.0 min (80 atoms, 6 k-points) on 16 vCPUs (Intel Xeon), summing to 3.7 min.", "Our DFT code, r²SCAN+rVV10 single point with band energies, 3 runs (cell with vacuum): from 29 s (28 atoms, 15 k-points, bands at 21 k-points) to 4.8 min (80 atoms, 6 k-points, bands at 17 k-points) on 16 vCPUs (Intel Xeon), summing to 6.1 min.", "Our DFT code, r²SCAN+rVV10 single point with band energies, 2 runs (4 atoms, bands at 1 k-point): 7 s (64 k-points) and 8 s (196 k-points) on 4 vCPUs (Intel Xeon).", "Our DFT code, HSE06 single point with band energies (4 atoms, 196 k-points, bands at 4 k-points): 58 s on 16 vCPUs (Intel Xeon).", "Our DFT code, HSE06 single point, 2 runs (6 k-points, cell with vacuum): 3.7 min (16 atoms) and 5.0 min (20 atoms) on 16 vCPUs (Intel Xeon).", "Our DFT code, HSE06 single point, unfinished (56 atoms, 4 k-points, cell with vacuum): 5.0 h on 32 vCPUs (Intel Xeon).", "Together these used 168 vCPU-hours.", "These runs were for 3 cuts of its faces together."]}}